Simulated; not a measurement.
{"formula": "Y2TeS2", "space_group": "Immm", "property": "lattice thermal conductivity", "of": {"temperature_K": 300}, "method": {"name": "the phonons' Boltzmann equation with three-phonon, four-phonon and isotope scattering, and wave-like tunnelling between branches, on forces from r²SCAN+rVV10", "program": "The DFT code, phono3py 4.13 and FourPhonon 1.3, with our own scripts for the force constants", "known_error": "In our test of r²SCAN near 300 K on 7 crystals with such strongly damped phonons, it was typically a factor of 1.4 from the measured value, and mostly too low."}, "notes": ["Te and S are ordered here on sites with like surroundings, over which a real sample may mix them at random. The conductivity is the ordered model's. Scattering by disorder is left out, so the disordered alloy's may be several times lower, above all where it mixes unlike masses.", "The conductivity is a mean over directions, for the perfect lattice as it is at 0 K, whether or not that survives to this temperature.", "The force constants were fitted to the forces in 138 randomly displaced supercells, with Born charges found by perturbation theory with r²SCAN.", "The strongest bonds set the cubic forces' share, which says little of a loosely held atom.", "The carriers' medians are weighted by the heat that each mode carries, and that of the free path needn't be the product of the other two. These medians follow whichever modes still carry the heat, so more scattering can raise them.", "Branches are counted from the lowest at each wavevector.", "The phonons' mesh has 2,550 wavevectors, and a listed mode's share of the heat is that of all its equivalent wavevectors together. The modes nearest Γ also stand for the longer waves that the mesh misses, so their shares, and those of the lowest frequencies, depend on the mesh. The four-phonon rates are sampled at random, so the lifetime and share of a mode that is scattered mostly that way can be far off.", "Tunnelling between branches is in the conductivity, and is left out of the shares of the heat and of the medians.", "Wavevectors q are in the reciprocal axes of the conventional cell.", "The values leave out spin–orbit coupling.", "The remaining notes are on the crystal's structure and ground state.", "The gap in r²SCAN+rVV10 is typically 20 to 30% too narrow, by our tests.", "With spin–orbit coupling a gap in r²SCAN+rVV10 is usually too narrow, so it needn't be nearer the real one than the gap without."], "caution": "Some of these results are doubtful; see the notes after them.", "values": {"conductivity_W_per_m_K": 4.8, "conductivity_by_axis_W_per_m_K": {"a": 5.5, "b": 5.6, "c": 3.3}, "isotopically_pure_conductivity_W_per_m_K": 4.8, "conductivity_in_100_nm_grains_W_per_m_K": 3.3, "conductivity_by_axis_within_one_100_nm_grain_W_per_m_K": {"a": 4.0, "b": 3.9, "c": 2.2}, "frequency_below_which_heat_is_carried_in_100_nm_grains_cm-1": {"50%": 76, "90%": 220}, "percent_of_heat_by_the_lowest_three_branches_in_100_nm_grains": 53, "lattice_thermal_diffusivity_mm2_per_s": 3.7, "isochoric_heat_capacity_MJ_per_m3_K": 1.3, "heat_carriers": {"median_free_path_nm": 22, "median_speed_km_per_s": 2.4, "median_lifetime_ps": 9.6, "percent_of_heat_capacity_that_carries_half_the_heat": 3.8}, "frequency_below_which_heat_is_carried_cm-1": {"50%": 64, "90%": 166}, "percent_of_heat_by_frequency_cm-1": {"0 to 25": 18, "25 to 50": 17, "50 to 75": 26, "75 to 100": 15, "100 to 125": 7, "125 to 150": 5, "150 to 175": 3, "175 to 200": 1, "200 to 225": 0, "225 to 250": 2, "over 250": 5}, "percent_of_heat_by_branch": {"1": 4, "2": 42, "3": 18, "4": 14, "5": 6, "6": 3, "7 to 15": 13}, "modes_that_carry_the_most_heat": [{"branch": 2, "at": "q = (0, 1/15, 0)", "equivalent_wavevectors": 2, "frequency_cm-1": 11, "speed_km_per_s": 2.5, "lifetime_ps": 1200, "percent_of_heat": 5.3}, {"branch": 2, "at": "q = (1/17, 0, 1/5)", "equivalent_wavevectors": 4, "frequency_cm-1": 17, "speed_km_per_s": 2.4, "lifetime_ps": 380, "percent_of_heat": 3.3}, {"branch": 1, "at": "q = (1/17, 0, 0)", "equivalent_wavevectors": 2, "frequency_cm-1": 12, "speed_km_per_s": 2.4, "lifetime_ps": 320, "percent_of_heat": 1.6}, {"branch": 2, "at": "q = (1/17, 1/15, 0)", "equivalent_wavevectors": 4, "frequency_cm-1": 19, "speed_km_per_s": 2.5, "lifetime_ps": 140, "percent_of_heat": 1.2}, {"branch": 2, "at": "q = (0, 2/15, 0)", "equivalent_wavevectors": 2, "frequency_cm-1": 21, "speed_km_per_s": 2.4, "lifetime_ps": 300, "percent_of_heat": 1.0}, {"branch": 1, "at": "q = (0, 0, 1/5)", "equivalent_wavevectors": 2, "frequency_cm-1": 8, "speed_km_per_s": 1.6, "lifetime_ps": 410, "percent_of_heat": 1.0}, {"branch": 2, "at": "q = (1/17, 1/15, 1/5)", "equivalent_wavevectors": 8, "frequency_cm-1": 22, "speed_km_per_s": 2.2, "lifetime_ps": 72, "percent_of_heat": 1.0}, {"branch": 3, "at": "q = (1/17, 0, 0)", "equivalent_wavevectors": 2, "frequency_cm-1": 23, "speed_km_per_s": 4.8, "lifetime_ps": 43, "percent_of_heat": 0.9}], "heat_capacity_weighted_anharmonic_linewidth_percent_of_frequency": 5.7, "that_linewidth_without_four_phonon_scattering_percent": 1.0, "cubic_forces_at_classical_thermal_displacements_percent_of_harmonic": 18, "four_phonon_percent_of_heat_carrying_phonons_scattering": 23, "tunnelling_percent_of_conductivity": 2}, "structure": {"cell": {"a": 4.179, "b": 5.343, "c": 13.375}, "sites": [["Y", "4i", 0, 0, 0.1668], ["Te", "2b", 0, 0.5, 0.5], ["S", "4j", 0.5, 0, 0.2981]], "relaxed_in": "r²SCAN+rVV10", "starting_structure": "a calculated one from the Materials Project"}, "ground_state": {"method": "r²SCAN+rVV10", "program": "dft", "energy_above_hull_meV_per_atom": 15, "magnetic_order": "none"}, "notes_on_the_results": {"notes": ["The conductivity would be 68% higher without four-phonon scattering, and 1% higher in the relaxation-time approximation. The rise without four-phonon scattering is more than those collisions' share suggests, partly since it rests on modes with little other scattering, which are sampled coarsely.", "Our own correction for the longest sound waves, which phono3py's mesh samples poorly, gives 6% of the conductivity.", "The grains' walls are taken to scatter every phonon. The conductivity in grains includes 0.11 W/(m K) of tunnelling, which was calculated again with the walls' scattering added to the modes' widths. The values by axis within one grain include tunnelling.", "By the fitted force constants, the lowest optical mode at Γ is 38 cm⁻¹, moving the atoms mostly along b, with 65% of its kinetic energy on Te and 27% on Y; and the lowest mode of the waves that double the cell, at q = (1/2, 1/2, 0), is 17 cm⁻¹, moving the atoms mostly along b, with 100% of its kinetic energy on Te. Under 40 cm⁻¹ the fit can be off by tens of cm⁻¹, and can hide a weak instability. A mode can be low because its atoms are heavy, so these shares needn't show which atom is held most loosely.", "At 300 K its phonons are strongly damped. Heat then also shifts their frequencies, which is left out, and can change the value by a third or more.", "A separate calculation of its harmonic spectrum, by frozen waves, found no imaginary mode at its own wavevectors."]}, "run_times": {"this_property": ["Drawing of randomly displaced supercells: 1 s on 4 vCPUs (AMD EPYC).", "r²SCAN+rVV10 single point, 102 runs: from 6 s (25 atoms, 12 k-points) to 24 s (30 atoms, 3×3×3 k-mesh) on 16 vCPUs, summing to 18 min.", "r²SCAN+rVV10 single point, 40 runs: from 14 s (20 atoms, 12 k-points) to 26 s (25 atoms, 9 k-points) on 4 vCPUs (AMD EPYC), summing to 12 min.", "r²SCAN DFPT permittivity and Born charges with their ground state (5 atoms, 120 k-points, further k-points of its own for the field's response): 33 s on 4 vCPUs (AMD EPYC).", "phono3py and FourPhonon, phonon Boltzmann transport with three-phonon scattering and randomly sampled four-phonon processes, after a fit of force constants to given forces (5 atoms, 2,550 three-phonon q-points): 5.4 min on 16 vCPUs (Intel Xeon).", "Together these used 7.1 vCPU-hours."]}}